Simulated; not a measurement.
{"formula": "Ag2PbF4", "space_group": "I4_1/amd", "property": "refractive index and optical absorption", "method": {"name": "r²SCAN by independent particles, moved to HSE06's gap, without excitons, local fields, phonons or spin–orbit coupling", "program": "dft", "known_error": "In our tests on 54 crystals with direct gaps over 1.2 eV, it missed the refractive index measured below the gap by 3% on average, while Abbe numbers were about a quarter too high, and absorption near the edge was often only half the measured."}, "notes": ["If p, d or f levels of Pb form a band edge, spin–orbit coupling mixes them, which can brighten a weak or forbidden transition, though not one that parity forbids.", "The onsets share the error of HSE06's gap. In our tests on 80 compounds of Cu or Ag, HSE06 missed the measured gap by 0.35 eV on average, and was usually too narrow.", "In our tests on five halides of Tl or Pb, HSE06's gap with the coupling was 0.4 to 1.0 eV narrower than the measured one.", "Coordinates of k are in the reciprocal axes of the conventional cell.", "The remaining notes are on the crystal's structure and ground state.", "r²SCAN puts Cu's and Ag's filled d levels too high, so such a compound's gap is typically 1 to 2 eV too narrow, and can close.", "With spin–orbit coupling a gap in r²SCAN is usually too narrow, so it needn't be nearer the real one than the gap without."], "caution": "Some of these results are doubtful; see the notes after them.", "structure": {"origin_choice": 2, "cell": {"a": 7.619, "c": 7.682}, "sites": [["Ag", "8c", 0, 0, 0], ["Pb", "4b", 0, 0.25, 0.375], ["F", "16h", 0, 0.0699, 0.6736]], "relaxed_in": "r²SCAN", "starting_structure": "a calculated one from the Alexandria database"}, "values": {"refractive_index_at_long_wavelengths": 1.82, "electronic_permittivity": 3.33, "refractive_index_at_589_nm": 1.86, "refractive_index_at_589_nm_by_polarisation": {"across c": 1.85, "along c": 1.89}, "birefringence_at_long_wavelengths": 0.037, "birefringence_at_589_nm": 0.046, "abbe_number": 28, "onset_of_direct_absorption_at_1_per_μm_eV": 4.24, "onset_above_band_gap_eV": 0.29, "onset_of_direct_absorption_at_10_per_μm_eV": 4.39, "direct_absorption_at_589_nm_per_μm": 0, "efficiency_of_an_ideal_solar_cell_0.5_μm_thick_by_direct_absorption_percent": 0.0}, "ground_state": {"method": "r²SCAN", "program": "dft", "energy_above_hull_meV_per_atom": 32, "magnetic_order": "none"}, "notes_on_the_results": {"notes": ["Every transition is moved up by 1.40 eV, which makes the least direct gap 4.02 eV, as in HSE06. The band gap in HSE06 is 3.94 eV, and without phonons nothing is absorbed between the two.", "The transition across r²SCAN's least direct gap, at a point near k = (0, 0, 0.45), is forbidden or nearly so: its Kane energy 2|p|²/m is under 0.01 eV. The first transition at that point whose mean Kane energy is 1 eV or more lies 2.47 eV higher.", "Up to 11 eV, the mean ε₂, smoothed by 0.1 eV, has 6 peaks, of which the lowest in energy and the most prominent are 1.6 at 4.5 eV, 3.0 at 6.5 eV, 3.1 at 7.9 eV and 3.2 at 9.9 eV.", "Spin–orbit coupling, which is left out, narrows the least direct gap by 0.13 eV, and may move the onsets by as much."]}, "run_times": {"this_property": ["HSE06 single point with band energies (14 atoms, 45 k-points, bands at 5 k-points): 22 s on 16 vCPUs (Intel Xeon).", "r²SCAN single point with independent-particle optics (14 atoms, 72 k-points, 36-point k-mesh for the optics, 127 bands, k·p interpolation between the k-points): 24 s on 4 vCPUs (AMD EPYC).", "r²SCAN single point with independent-particle optics (14 atoms, 72 k-points, 1 k-point for the optics, 24 empty bands): 7 s on 4 vCPUs (AMD EPYC).", "Together these used 7.9 vCPU-minutes."]}}